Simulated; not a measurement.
{"formula": "Cu2UI8", "space_group": "C2/m", "property": "magnetic ground state among collinear orders", "method": {"name": "r²SCAN+rVV10", "program": "dft", "known_error": "On compounds of Ce, Yb and the actinides in our tests, it told rightly whether a magnet has a net moment or is an antiferromagnet in 29 of 41, and gave moments to 30 of 43 that have no magnetic order. Its competing phases and elements may have used any of our builds. Put on one zero, their energies agreed within 0.13 meV per atom in nine of ten, but about one magnetic run in fifty ended in another state."}, "notes": ["The moments are spins alone, and a site's is that within a sphere whose radius is about 0.4 of its atom's shortest bond.", "A label such as I3 counts that element's sites, in the structure's order.", "The values with spin–orbit coupling rest on a further run, with no atom moved and the spins started along c. All the others leave it out. A small change in an actinide's spin doesn't show that the coupling matters little.", "r²SCAN binds monovalent Cu in halides too weakly against divalent Cu and the metal, by 0.3 to 0.5 eV for each Cu atom in our tests against measurement. So it makes the real CuCl, CuBr and CuI unstable, and halides with less Cu too stable.", "A partly filled 5f shell has several states in r²SCAN, and a calculation can end in one that is up to 0.1 eV per atom above the lowest, with another gap and another ranking of the magnetic orders.", "The moments on uranium are the spins alone, without the orbital moment, which opposes the spin and is usually as large or larger. The real moments on uranium, and their order, may be quite different, or they may vanish.", "r²SCAN puts the filled 5f levels of uranium too high and the empty ones too low, so the real gap may be much wider than r²SCAN's, as it was by 1.5 to 2 eV in our tests of three dioxides.", "With spin–orbit coupling a gap in r²SCAN+rVV10 is usually too narrow, so it needn't be nearer the real one than the gap without."], "caution": "Some of these results are doubtful; see the notes after them.", "structure": {"cell": {"a": 11.689, "b": 11.324, "c": 6.72, "beta": 102.4}, "sites": [["Cu", "4i", 0.1891, 0, 0.6789], ["U", "2a", 0, 0, 0], ["I", "4i", 0.2322, 0, 0.3221], ["I", "4i", 0.4201, 0, 0.8073], ["I", "8j", 0.1028, 0.1901, 0.7844]], "relaxed_in": "r²SCAN+rVV10", "starting_structure": "a calculated one from the Alexandria database"}, "values": {"magnetic_order": "antiferromagnetic", "kind_of_order_is_decided_in_this_method": false, "net_moment_μB_per_formula_unit": 0.0, "site_moments_μB": {"Cu": [0.04, -0.04], "U": [2.11, -2.11], "I3": [0.04, -0.04]}, "with_spin_orbit": {"sizes_of_spin_moments_μB": {"U": 1.97}}, "without_it_on_the_same_k_points": {"sizes_of_spin_moments_μB": {"U": 2.11}}, "list_of_orders": [{"order": "the ground state's order (spins opposed in none of the U–U pairs at 6.70 Å and half at 8.15 Å)", "energy_meV_per_magnetic_atom": -1.2}, {"order": "spins opposed in none of the U–U pairs at 6.70 Å and all at 8.15 Å", "energy_meV_per_magnetic_atom": -0.6}, {"order": "parallel spins", "energy_meV_per_magnetic_atom": 0}, {"order": "spins opposed in all of the U–U pairs at 6.70 Å and all at 8.15 Å", "energy_meV_per_magnetic_atom": 0.7}]}, "ground_state": {"method": "r²SCAN+rVV10", "program": "dft", "energy_above_hull_meV_per_atom": 26}, "notes_on_the_results": {"notes": ["By their coarse meshes of k-points, the list's energies can be several meV off.", "The magnetic order is undecided, since the orders that were compared may have ended in different structures or states. The values are for the one that ends lowest. Spins are parallel out to 6.72 Å, and opposed in half of the U–U pairs at 8.14 Å and in half at 9.72 Å. The spins form alternating (110) layers, 8.0 Å apart. With its spins parallel, the net moment is 2.00 μB per formula unit, which counts the spin outside the spheres too.", "This is the lowest state found from 11 collinear starts. The list's distances and energies, per U, are from rougher runs with fewer k-points, on the structure relaxed from parallel spins. With the two compared states relaxed and with the full k-points, this state lies 26 meV per U below parallel spins. The list leaves out further states, from +1.4 up.", "The spins lie far apart for so large a coupling. So the final difference probably comes from a distortion or a state that only one of the orders reached.", "The ground state's band edges weren't searched for again with spin–orbit coupling, so its gap with that may be too wide."]}}